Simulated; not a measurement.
{"formula": "YAcPuO6", "space_group": "P-31c", "property": "refractive index and optical absorption", "method": {"name": "r²SCAN by independent particles, moved to HSE06's gap, without excitons, local fields, phonons or spin–orbit coupling", "program": "dft", "known_error": "In our test on PbTe, whose gap spin–orbit coupling nearly closes, this method falsely made it a solar cell of 28% efficiency."}, "notes": ["Spin–orbit coupling, which is left out, splits a partly filled f shell, and may change the gap and this spectrum markedly.", "The onsets share the error of HSE06's gap. We have no test on such magnets, and in our tests on four magnetic dioxides of actinides HSE06 missed the measured gap by 0.3 eV on average.", "The remaining notes are on the crystal's structure and ground state.", "A partly filled 5f shell has several states in r²SCAN, and a calculation can end in one that is up to 0.1 eV per atom above the lowest, with another gap and another ranking of the magnetic orders.", "r²SCAN puts the filled 5f levels of plutonium too high and the empty ones too low, so the real gap may be much wider than r²SCAN's, as it was by 1.5 to 2 eV in our tests of three dioxides.", "The ground state's two gaps alone don't show whether spin–orbit coupling has inverted the bands.", "With spin–orbit coupling a gap in r²SCAN is usually too narrow, unless the bands are inverted, so it needn't be nearer the real one than the gap without.", "r²SCAN can choose the wrong magnetic order, or give one to a crystal that really has none."], "caution": "Some of these results are doubtful; see the notes after them.", "values": {"refractive_index_at_long_wavelengths": 2.02, "electronic_permittivity": 4.07, "refractive_index_at_589_nm": 2.08, "refractive_index_at_589_nm_by_polarisation": {"across c": 2.14, "along c": 1.97}, "birefringence_at_long_wavelengths": 0.145, "birefringence_at_589_nm": 0.172, "abbe_number": null, "onset_of_direct_absorption_at_1_per_μm_eV": 2.69, "onset_above_band_gap_eV": 0.1, "onset_of_direct_absorption_at_10_per_μm_eV": 4.23, "direct_absorption_at_589_nm_per_μm": 0, "efficiency_of_an_ideal_solar_cell_0.5_μm_thick_by_direct_absorption_percent": 5.1}, "structure": {"cell": {"a": 5.787, "c": 10.292}, "sites": [["Y", "2c", "1/3", "2/3", 0.25], ["Ac", "2b", 0, 0, 0], ["Pu", "2d", "2/3", "1/3", 0.25], ["O", "12i", 0.0253, 0.3754, 0.6411]], "relaxed_in": "r²SCAN", "starting_structure": "a calculated one from the Alexandria database"}, "ground_state": {"method": "r²SCAN", "program": "dft", "energy_above_hull_meV_per_atom": 79, "magnetic_order": "ferromagnetic", "kind_of_order_is_decided_in_this_method": false}, "notes_on_the_results": {"notes": ["Spin–orbit coupling takes much of r²SCAN's gap, so this spectrum, which lacks it, may be far from the real one.", "Every transition is moved up by 1.83 eV, which makes the least direct gap 2.63 eV, as in HSE06. The band gap in HSE06 is 2.60 eV, and without phonons nothing is absorbed between the two.", "The transition across r²SCAN's least direct gap, at M, is forbidden or nearly so: its Kane energy 2|p|²/m is under 0.01 eV. No transition at that point up to 3.0 eV higher has a mean Kane energy of 1 eV.", "The polarisations' onsets lie close together: their spread, from where one reaches 1 per μm to where all do, is 0.04 eV.", "Up to 10 eV, the mean ε₂, smoothed by 0.1 eV, has 6 peaks, of which the lowest in energy and the most prominent are 0.30 at 2.8 eV, 2.2 at 5.2 eV, 4.7 at 6.6 eV and 4.1 at 7.5 eV.", "The mean index rises by 0.0732 from 656 to 486 nm, for an Abbe number of 14.8, which doesn't count, since the crystal absorbs at or near those wavelengths.", "Sunlight (AM1.5G) offers 5.1 mA/cm² above the band gap of 2.60 eV, of which a film 500 nm thick on a mirror, with no reflection at its front, absorbs 2.5. With only the radiative loss of a perfect absorber with that gap, a film's efficiency would be 5.1%. That is as uncertain as the absorption near the edge.", "The shift exceeds the gap that it corrects, so the strength of the absorption near the edge is uncertain. Where that absorption is strong, the index is uncertain too, even at long wavelengths. In a magnet one shift for all transitions is crude, and those within an ion's own shell, which colour many such crystals, are missing. With Pu, spin–orbit coupling could lower the edge by anything from almost nothing to about 1.2 eV, and no value from this spectrum is corrected for that. If p, d or f levels of Pu form a band edge, spin–orbit coupling mixes them, which can brighten a weak or forbidden transition, though not one that parity forbids. r²SCAN misplaces the f levels of Pu, so the transitions from or to them are unreliable.", "The remaining notes are on the crystal's structure and ground state.", "The ground state's moments on plutonium are the spins alone, without the orbital moments that spin–orbit coupling brings. The real moments on plutonium, and their order, may be quite different, or they may vanish.", "The magnetic order is undecided, since the lowest states are too close to rank with confidence."]}, "run_times": {"this_property": ["HSE06 single point, 2 runs (18 atoms, 32 k-points, spin-polarised): 3.4 to 6.3 min each on 16 vCPUs.", "PBEsol+U single point, 2 runs (18 atoms, 12 k-points, spin-polarised): 21 to 33 s each on 4 vCPUs (Intel Xeon).", "PBEsol+U search for the lowest filling of the orbitals (18 atoms, 12 k-points, spin-polarised, light settings): 6.1 min on 4 vCPUs (Intel Xeon).", "r²SCAN single point with independent-particle optics, 2 runs (18 atoms, 196 k-points, spin-polarised): 18 s (1 k-point for the optics, 83 empty bands) and 16 min (119 empty bands, k·p interpolation between the k-points) on 16 vCPUs.", "Together these used 7.3 vCPU-hours."]}}